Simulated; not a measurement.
{"material": "amorphous SiO₂/largely crystalline HfO₂ with an oxide layer of 50% Mg and 50% Sc", "family": "dipole layers between amorphous silica and largely crystalline hafnia", "design": {"dopant": "Sc", "codopant": "Mg", "share": 50}, "added_cations_1e14_per_cm2": {"Mg": 3.63, "Sc": 3.63}, "method": "Learned potentials made this structure. NEP89 quenched the two films, and PET-MAD relaxed them, and then, with every mass set to 25 u, melted the middle of the stack at 5000 K, held it at 3200 K for 4.5 ps, cooled it to 1400 K in 9 ps and then to 100 K, and relaxed it. r²SCAN at 500 eV (PAW, Γ point, dipole correction) then relaxed it for up to 12 steps, towards 0.12 eV/Å. Atoms tagged 0 stayed where the potentials put them, and those tagged 2 moved as one body. The undoped stacks' and crystalline oxides' values were calculated beforehand in the DFT code, with the same PAW files. A threshold shift is the vacuum step of a blank, which is the same stack with a layer of HfO₂, less this stack's.", "check_against_measurements": "This method missed its check: for six elements, differences between mean shifts were 0.32 V off, where 0.25 was allowed and predicting no change gives 0.44. That supports a large change's direction, and not its size. The other quantities are unchecked. Measured with Sc alone, in other stacks: −0.05 V for a whole film of its oxide, with fixed charge taken out (Adachi et al., ECS Transactions 11(4), 157, 2007).", "limits": "There is no silicon channel, gate metal or fixed charge, and the layer was put at the interface by hand. The potentials have no explicit long-range electrostatics. PET-MAD's energies favour large dipoles more than r²SCAN's do, so it probably exaggerates differences between layers. The slab's free faces can set its gap. The melt's height is fixed by an assumed volume for each oxide, which the added thickness mostly repeats.", "note": "This is one small glass. Its step scatters from glass to glass by 0.6 to 1.2 V, depending on the layer, so only the mean of many is a prediction. A state's shares are as the DFT code divides it among the atoms, and another division would give other shares.", "zero_of_the_shifts": "The blank only adds HfO₂ to HfO₂, which should shift nothing, yet its vacuum step lies 0.26 ± 0.05 V from that of the stack with no layer, for an unknown cause. So the zero of these shifts is unsure by about that much, and those from the blank were mostly more negative than the measured ones.", "threshold_shift_of_all_cells_V": {"mean": -0.277, "standard_error": 0.072, "cells": 128, "mean_from_the_stack_with_no_layer": -0.012}, "r2SCAN": {"vacuum_step_hafnia_less_silica_eV": -0.071, "slab_gap_eV": 3.187, "highest_filled_state_shares": {"O": 0.94, "Si": 0.0, "Hf": 0.06, "Sc": 0.0, "Mg": 0.0}, "lowest_empty_state_shares": {"O": 0.59, "Si": 0.39, "Hf": 0.0, "Sc": 0.01, "Mg": 0.02}, "threshold_shift_V": -1.281, "largest_force_left_eV_per_angstrom": 0.096, "dopants": {"Mg": {"effective_coordination_number": 4.05, "oxygen_bond_angstrom": 2.028, "share_of_its_oxygens_on_Si": 0.75, "share_of_its_oxygens_on_Hf": 0.38}, "Sc": {"effective_coordination_number": 4.93, "oxygen_bond_angstrom": 2.08, "share_of_its_oxygens_on_Si": 0.3, "share_of_its_oxygens_on_Hf": 0.85}}, "Si_O_Si_bridges": 39, "oxygens_on_one_Si": 17, "O_O_bonds": 0}, "structure_from_the_learned_potentials": {"cell_angstrom": [10.5, 10.5, 28.0], "elements": "O O O O Si O O Si O Si O Si O O O O O Si Si O O Si Si Si O Si O O O Si O O O Si Si O O O Si O Si O O Si O Si O O Si O O O O O Si O O O O O O Si O Si Si O O O Si O O Si O O Hf O O O O O Hf O Hf Hf O O O Hf Hf O Hf Hf O O Hf Hf O O O O O O O O O Hf O O Hf Hf O O O O O O O Hf O O O Hf Hf Hf O Hf Hf O O O Hf O O O Hf O O O Hf O Hf O Hf O Sc O O Sc Mg O O Sc Mg O O O O O Sc Mg O Mg", "tags": "111010101100111010101010011111110101000001110000000000011001110011110001112212122212112122222111111122121221212212112121112111222212211221112122111111111111111111", "positions_angstrom": [[4.6, 8.025, 12.652], [8.406, 7.076, 9.923], [3.06, 6.127, 11.456], [5.884, 2.443, 5.433], [9.821, 1.697, 10.652], [0.564, 1.267, 5.348], [7.152, 1.679, 12.437], [8.22, 1.629, 8.233], [1.197, 4.45, 10.922], [4.558, 6.655, 11.751], [4.979, 0.571, 7.198], [3.121, 4.092, 7.616], [8.508, 0.158, 14.132], [0.671, 9.235, 9.684], [9.651, 0.208, 11.183], [8.508, 2.124, 5.193], [10.319, 8.234, 12.008], [9.2, 8.319, 5.81], [1.64, 8.21, 8.95], [8.0, 7.351, 5.204], [5.425, 0.62, 9.855], [5.835, 0.018, 8.451], [8.979, 9.765, 15.406], [1.862, 1.843, 8.71], [3.276, 1.653, 5.564], [4.572, 7.845, 8.955], [8.458, 2.104, 9.77], [3.147, 4.899, 9.042], [1.623, 10.296, 11.908], [2.195, 5.512, 10.222], [9.885, 2.819, 11.799], [1.356, 6.696, 9.487], [7.012, 6.582, 7.481], [0.338, 4.077, 12.286], [3.934, 6.487, 6.103], [3.196, 8.596, 9.424], [9.583, 1.3, 7.43], [5.411, 6.386, 5.408], [4.66, 1.943, 6.383], [0.157, 7.94, 5.161], [6.974, 6.236, 5.88], [6.49, 1.833, 15.046], [3.141, 1.883, 9.657], [6.987, 5.551, 12.922], [1.915, 0.639, 7.618], [9.534, 1.0, 5.826], [1.792, 3.168, 7.748], [2.84, 7.321, 5.243], [8.152, 7.243, 8.441], [7.395, 0.229, 8.045], [2.162, 9.77, 5.358], [4.149, 7.168, 7.544], [7.429, 4.682, 5.562], [3.195, 5.057, 6.328], [1.643, 8.293, 5.74], [3.994, 1.09, 11.946], [5.126, 6.972, 10.217], [9.048, 9.944, 5.559], [7.467, 2.858, 7.475], [7.708, 4.965, 11.646], [5.307, 3.134, 10.661], [7.102, 0.937, 13.8], [4.41, 3.12, 7.472], [1.981, 0.748, 5.973], [4.508, 1.796, 10.557], [0.574, 1.815, 9.662], [5.757, 8.891, 8.571], [5.332, 5.538, 12.683], [7.337, 3.072, 5.867], [9.196, 7.953, 7.413], [1.437, 8.235, 7.337], [0.31, 9.535, 11.283], [0.493, 3.168, 19.192], [9.541, 8.321, 17.813], [2.18, 0.519, 22.411], [0.428, 6.918, 22.835], [5.856, 3.726, 16.923], [2.184, 9.766, 20.827], [5.345, 0.933, 17.124], [5.681, 9.773, 20.824], [9.179, 0.521, 22.409], [5.681, 7.246, 21.024], [9.08, 10.151, 18.676], [5.68, 0.523, 22.408], [6.143, 6.381, 18.293], [8.754, 5.855, 17.153], [5.68, 1.996, 21.018], [9.289, 4.269, 18.502], [7.432, 8.36, 21.307], [7.431, 4.478, 22.78], [5.68, 5.773, 22.412], [0.432, 3.106, 21.309], [3.932, 4.477, 22.784], [1.347, 3.303, 13.375], [6.029, 8.179, 14.45], [2.062, 3.904, 15.311], [5.716, 6.648, 15.697], [4.124, 8.803, 15.532], [3.694, 5.658, 18.085], [0.5, 5.126, 15.747], [0.431, 4.476, 22.78], [9.181, 7.241, 21.014], [8.904, 3.209, 16.87], [7.434, 6.92, 22.834], [7.471, 8.682, 19.21], [7.431, 3.11, 21.306], [2.181, 7.239, 21.021], [0.46, 0.316, 18.718], [3.929, 8.358, 21.311], [7.564, 7.579, 17.495], [7.431, 9.728, 22.782], [0.429, 9.725, 22.778], [7.417, 3.628, 19.113], [2.181, 1.989, 21.02], [3.852, 3.361, 19.251], [4.187, 8.458, 19.038], [3.928, 6.919, 22.839], [5.514, 4.553, 18.7], [9.182, 1.992, 21.02], [7.932, 8.457, 15.481], [2.125, 7.702, 16.831], [2.167, 4.529, 18.726], [3.93, 3.109, 21.309], [2.046, 9.338, 15.662], [8.672, 0.216, 16.7], [2.155, 1.314, 18.493], [2.18, 5.769, 22.413], [5.68, 4.524, 20.826], [3.93, 1.669, 22.835], [3.932, 9.727, 22.784], [4.539, 0.718, 15.362], [7.43, 1.67, 22.833], [9.178, 9.769, 20.824], [2.891, 10.344, 14.083], [5.524, 10.148, 18.75], [9.182, 4.518, 20.823], [0.43, 1.667, 22.838], [7.362, 0.788, 18.805], [4.3, 7.494, 17.313], [3.807, 0.624, 19.183], [9.18, 5.772, 22.407], [0.502, 5.696, 18.594], [0.432, 8.355, 21.306], [2.183, 4.518, 20.828], [2.387, 1.484, 13.032], [5.899, 10.219, 14.004], [3.448, 2.296, 14.696], [5.412, 4.653, 15.256], [9.024, 4.673, 15.418], [2.58, 0.388, 16.703], [10.059, 5.284, 12.928], [0.241, 6.811, 17.008], [7.135, 3.138, 11.229], [7.306, 7.15, 13.132], [5.955, 8.822, 17.171], [3.494, 5.108, 15.176], [0.045, 9.296, 15.32], [7.273, 4.749, 14.321], [7.211, 1.998, 17.096], [3.5, 9.632, 12.262], [2.149, 3.123, 17.21], [9.142, 6.743, 11.812]]}, "structure_after_r2SCAN": {"cell_angstrom": [10.5, 10.5, 28.0], "elements": "O O O O Si O O Si O Si O Si O O O O O Si Si O O Si Si Si O Si O O O Si O O O Si Si O O O Si O Si O O Si O Si O O Si O O O O O Si O O O O O O Si O Si Si O O O Si O O Si O O Hf O O O O O Hf O Hf Hf O O O Hf Hf O Hf Hf O O Hf Hf O O O O O O O O O Hf O O Hf Hf O O O O O O O Hf O O O Hf Hf Hf O Hf Hf O O O Hf O O O Hf O O O Hf O Hf O Hf O Sc O O Sc Mg O O Sc Mg O O O O O Sc Mg O Mg", "tags": "111010101100111010101010011111110101000001110000000000011001110011110001112212122212112122222111111122121221212212112121112111222212211221112122111111111111111111", "positions_angstrom": [[4.582, 8.031, 12.546], [8.414, 7.181, 9.927], [3.029, 6.109, 11.427], [5.884, 2.443, 5.433], [9.803, 1.716, 10.638], [0.564, 1.267, 5.348], [7.138, 1.67, 12.171], [8.22, 1.629, 8.233], [1.092, 4.511, 10.848], [4.533, 6.65, 11.688], [4.979, 0.571, 7.198], [3.121, 4.092, 7.616], [8.493, 0.208, 13.891], [0.64, 9.27, 9.62], [9.651, 0.22, 11.145], [8.508, 2.124, 5.193], [10.407, 8.284, 11.987], [9.2, 8.319, 5.81], [1.629, 8.233, 8.941], [8.0, 7.351, 5.204], [5.426, 0.631, 9.841], [5.835, 0.018, 8.451], [9.005, 9.824, 15.158], [1.862, 1.843, 8.71], [3.276, 1.653, 5.564], [4.557, 7.854, 8.942], [8.465, 2.136, 9.739], [3.115, 4.909, 9.03], [1.672, 10.377, 11.753], [2.153, 5.532, 10.19], [9.837, 2.85, 11.769], [1.329, 6.724, 9.46], [7.012, 6.582, 7.481], [0.27, 4.125, 12.224], [3.934, 6.487, 6.103], [3.183, 8.609, 9.419], [9.583, 1.3, 7.43], [5.411, 6.386, 5.408], [4.66, 1.943, 6.383], [0.157, 7.94, 5.161], [6.974, 6.236, 5.88], [6.474, 1.914, 14.76], [3.142, 1.886, 9.645], [7.01, 5.586, 12.744], [1.915, 0.639, 7.618], [9.534, 1.0, 5.826], [1.792, 3.168, 7.748], [2.84, 7.321, 5.243], [8.152, 7.243, 8.441], [7.395, 0.229, 8.045], [2.162, 9.77, 5.358], [4.149, 7.168, 7.544], [7.429, 4.682, 5.562], [3.195, 5.057, 6.328], [1.643, 8.293, 5.74], [4.055, 1.18, 11.904], [5.104, 6.936, 10.155], [9.048, 9.944, 5.559], [7.467, 2.858, 7.475], [7.716, 5.011, 11.452], [5.308, 3.206, 10.499], [7.076, 0.963, 13.556], [4.41, 3.12, 7.472], [1.981, 0.748, 5.973], [4.54, 1.849, 10.502], [0.572, 1.843, 9.662], [5.736, 8.901, 8.565], [5.345, 5.524, 12.561], [7.337, 3.072, 5.867], [9.196, 7.953, 7.413], [1.437, 8.235, 7.337], [0.344, 9.584, 11.228], [0.503, 3.223, 18.911], [9.565, 8.388, 17.598], [2.188, 0.557, 22.123], [0.435, 6.956, 22.547], [5.84, 3.738, 16.656], [2.191, 9.804, 20.539], [5.416, 0.938, 16.853], [5.688, 9.811, 20.536], [9.187, 0.558, 22.121], [5.688, 7.284, 20.736], [9.121, 10.225, 18.412], [5.688, 0.561, 22.12], [6.177, 6.4, 18.03], [8.794, 5.914, 16.881], [5.688, 2.034, 20.73], [9.311, 4.318, 18.212], [7.439, 8.398, 21.019], [7.438, 4.516, 22.492], [5.687, 5.811, 22.124], [0.439, 3.144, 21.021], [3.939, 4.515, 22.496], [1.33, 3.364, 13.248], [6.043, 8.233, 14.364], [2.1, 4.001, 15.121], [5.728, 6.613, 15.449], [4.093, 8.799, 15.288], [3.71, 5.684, 17.837], [0.565, 5.22, 15.561], [0.438, 4.514, 22.492], [9.188, 7.279, 20.726], [8.938, 3.269, 16.58], [7.441, 6.958, 22.546], [7.431, 8.749, 18.912], [7.439, 3.148, 21.018], [2.188, 7.277, 20.733], [0.499, 0.39, 18.44], [3.937, 8.396, 21.023], [7.593, 7.606, 17.248], [7.438, 9.766, 22.494], [0.436, 9.763, 22.49], [7.434, 3.666, 18.813], [2.188, 2.027, 20.732], [3.834, 3.376, 18.966], [4.244, 8.484, 18.721], [3.936, 6.956, 22.551], [5.516, 4.581, 18.418], [9.189, 2.03, 20.732], [8.018, 8.485, 15.236], [2.132, 7.77, 16.648], [2.162, 4.586, 18.471], [3.937, 3.147, 21.021], [2.07, 9.408, 15.484], [8.687, 0.274, 16.442], [2.224, 1.384, 18.283], [2.187, 5.807, 22.125], [5.687, 4.562, 20.538], [3.937, 1.707, 22.547], [3.939, 9.765, 22.496], [4.544, 0.811, 15.133], [7.437, 1.708, 22.545], [9.185, 9.807, 20.536], [2.904, 10.441, 13.924], [5.572, 10.155, 18.456], [9.189, 4.556, 20.535], [0.438, 1.705, 22.55], [7.397, 0.852, 18.546], [4.301, 7.483, 17.029], [3.876, 0.646, 18.92], [9.188, 5.81, 22.119], [0.508, 5.762, 18.373], [0.439, 8.393, 21.018], [2.19, 4.556, 20.54], [2.387, 1.567, 12.89], [5.883, 10.257, 13.778], [3.494, 2.418, 14.479], [5.408, 4.613, 14.956], [9.096, 4.754, 15.12], [2.656, 0.469, 16.48], [9.98, 5.306, 12.918], [0.263, 6.89, 16.798], [7.129, 3.209, 11.073], [7.316, 7.179, 12.961], [5.999, 8.821, 16.765], [3.518, 5.218, 14.974], [0.082, 9.404, 15.078], [7.307, 4.756, 14.11], [7.236, 2.061, 16.85], [3.56, 9.693, 12.173], [2.174, 3.177, 16.964], [9.143, 6.866, 11.821]]}, "run_times": ["melt and quench of 2 cells with the learned potential PET-MAD, 64 runs (162 atoms): 2,001 to 4,975 s each on 4 vCPUs (AMD EPYC, Intel Xeon).", "r²SCAN relaxation, 128 runs (162 atoms): 108 to 693 s each on 16 vCPUs (AMD EPYC, Intel Xeon).", "HSE06 single point, 4 runs (162 atoms): 415 to 692 s each on 16 vCPUs (AMD EPYC)."]}